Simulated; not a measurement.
{"series": "Loss of NEtMe from M(NEtMe) as a radical, in the gas", "what_changes": "the central atom, M", "about": "These values are gathered from the members' own records, and the series may have further members that aren't given here. A pair of members is compared in the methods that have both. The methods disagree on it if two put it in opposite orders, each by more than any stated margin, and it's otherwise too close to tell if one is within that margin. Signs are counted likewise. A percentage is null where the mean size is within the margin. Agreement between methods doesn't show that they're right.", "quantities": [{"quantity": "the reaction's enthalpy at 298 K, in kJ/mol", "methods_and_checks": [{"for": ["Li(NEtMe)", "Ga(NEtMe)", "In(NEtMe)"], "about": "Single points, in Gaussian bases, on PBE0-D3(BJ) structures, with shared vibrational and spin–orbit terms. CCSD(T) is in a triple-zeta basis, with MP2's correction to quadruple zeta. A member may never have been made. The check that follows covers only the members that are marked as within it. On 36 measured main-group bond enthalpies (nearly all to H, halogens or alkyls, and none of them to Ga or In), ωB97M-V is off by a mean of 10 kJ/mol (3.1%), and passes the marks that were set beforehand."}, {"for": ["Cu(NEtMe)", "Ag(NEtMe)"], "about": "Single points, in Gaussian bases, on PBE0-D3(BJ) structures, with shared vibrational and spin–orbit terms. CCSD(T) is in a triple-zeta basis, with MP2's correction to quadruple zeta. A member may never have been made. The check that follows covers only the members that are marked as within it. On 30 measured transition metals' bond enthalpies (nearly all to F, Cl or methyl, and none of them to Zr or Hf), ωB97M-V is off by a mean of 18 kJ/mol (4.8%), and passes the marks that were set beforehand."}], "members": [{"member": "Li(NEtMe)", "ωB97M-V": 247.9, "PBE0-D3(BJ)": 225.0, "r²SCAN-D4": 221.2, "ωB97M(2)": 242.9, "CCSD(T)": 250.2}, {"member": "Cu(NEtMe)", "note": "The DFT code warned of Cu in CCSD(T) (reference not lowest), so that method's value is less sure.", "ωB97M-V": 189.0, "PBE0-D3(BJ)": 173.1, "r²SCAN-D4": 194.3, "ωB97M(2)": 204.2, "CCSD(T)": 213.1}, {"member": "Ag(NEtMe)", "ωB97M-V": 122.7, "PBE0-D3(BJ)": 107.4, "r²SCAN-D4": 116.7, "ωB97M(2)": 125.8, "CCSD(T)": 132.1}, {"member": "Ga(NEtMe)", "ωB97M-V": 298.2, "PBE0-D3(BJ)": 292.4, "r²SCAN-D4": 290.1, "ωB97M(2)": 309.8, "CCSD(T)": 308.2}, {"member": "In(NEtMe)", "note": "In has a degenerate ground state, whose spin–orbit lowering (about 19 kJ/mol to first order) is treated only roughly, and may be missed in part or wholly. Every method shares that error.", "ωB97M-V": 237.9, "PBE0-D3(BJ)": 232.3, "r²SCAN-D4": 229.6, "ωB97M(2)": 248.4, "CCSD(T)": 246.7}], "agreement": {"margin": 4.0, "all methods": {"on_each_member's_sign": {"agree": 5, "disagree": 0}, "on_each_pair's_order": {"agree": 9, "disagree": 1}}, "PBE0-D3(BJ) against ωB97M-V": {"on_each_member's_sign": {"agree": 5, "disagree": 0}, "on_each_pair's_order": {"agree": 9, "disagree": 1}, "mean_difference": -13.1, "mean_absolute_difference_as_percent_of_the_mean_size": 6.0, "mean_absolute_difference_in_changes_between_members_as_percent_of_their_mean_size": 10.9}, "r²SCAN-D4 against ωB97M-V": {"on_each_member's_sign": {"agree": 5, "disagree": 0}, "on_each_pair's_order": {"agree": 9, "disagree": 1}, "mean_difference": -8.76, "mean_absolute_difference_as_percent_of_the_mean_size": 5.0, "mean_absolute_difference_in_changes_between_members_as_percent_of_their_mean_size": 16.2}, "ωB97M(2) against ωB97M-V": {"on_each_member's_sign": {"agree": 5, "disagree": 0}, "on_each_pair's_order": {"agree": 9, "disagree": 1}, "mean_difference": 7.08, "mean_absolute_difference_as_percent_of_the_mean_size": 4.1, "mean_absolute_difference_in_changes_between_members_as_percent_of_their_mean_size": 11.9}, "CCSD(T) against ωB97M-V": {"on_each_member's_sign": {"agree": 5, "disagree": 0}, "on_each_pair's_order": {"agree": 9, "disagree": 0, "too_close_to_tell": 1}, "mean_difference": 10.9, "mean_absolute_difference_as_percent_of_the_mean_size": 5.0, "mean_absolute_difference_in_changes_between_members_as_percent_of_their_mean_size": 10.9}}}, {"quantity": "the length of the bond that breaks, in Å", "methods_and_checks": ["Relaxed in PBE0-D3(BJ), in the DFT code. On 33 measured gas-phase bond lengths, PBE0-D3(BJ) is off by a mean of 0.009 Å (0.5%), and passes the marks that were set beforehand."], "members": [{"member": "Li(NEtMe)", "PBE0-D3(BJ)": 1.744}, {"member": "Cu(NEtMe)", "PBE0-D3(BJ)": 1.815}, {"member": "Ag(NEtMe)", "PBE0-D3(BJ)": 2.069}, {"member": "Ga(NEtMe)", "PBE0-D3(BJ)": 1.881}, {"member": "In(NEtMe)", "PBE0-D3(BJ)": 2.1}]}]}